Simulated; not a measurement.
{"title": "The residual resistivity of TiSi2 (C54) with vacancies on sites of Si, 11.9 for each 100 of all its sites, which is 18% of its Si sites", "composition, at.%": {"Ti": 37.8, "Si": 62.2}, "the perfect crystal": "TiSi2 (C54), Fddd (70)", "series": ["The residual resistivity of TiSi2 (C54) with vacancies on sites of Si", "The residual resistivity of TiSi2 (C54) with defects, about 12 for each 100 of all the crystal's sites", "The residual resistivity of silicides with vacancies on sites of Si, about 12 for each 100 of all the crystal's sites"], "method": "The Kubo–Greenwood formula, summed by our own script on the levels and velocities of plane-wave PAW DFT in VASP 6.6.1, in r²SCAN, PBEsol and LDA, all on structures that PBEsol relaxed at 400 eV on 2×2×2 k-points. Each method has one self-consistent run on each cell, on 8 other inequivalent k-points, at 400 eV, with a Gaussian smearing of 0.1 eV and the PBE PAW datasets Si and Ti_pv. The runs have no spin, and no moments were tried. A periodic cell conducts perfectly by itself, so each one's conductivity, as a mean over directions, was summed with an added scattering rate η of 0.1 to 0.5 eV (a Lorentzian's half width), and fitted to 1/(ρ + aη) + cη. The result is the cells' mean ρ, and the extrapolation is our own. The atoms are at rest, so it leaves out phonons, as well as grain boundaries, surfaces, spin–orbit coupling and localisation beyond the cell.", "structures found by": "Three supercells of different shapes each had 70 Ti and 140 Si sites. In each, 25 random Si atoms were taken out. Each cell was shaken and relaxed on the learned potential PET-MAD, and PBEsol then relaxed its atoms and its cell. The disorder is frozen in, and wasn't annealed. We didn't calculate whether the crystal would hold so much, or would hold it in this form, so a real film may instead have other defects, clusters or a second phase.", "our tests": "We compared about 680 of our results with about 3 defects for each 100 sites, in PBEsol, with the dilute limit by another method and program, which they needn't match exactly. In hosts with ample carriers, about 530 defects with no spin gave a median of 0.99 times that limit, with four fifths between 0.78 and 1.22 times, and all between 0.3 and 2.5. Another 70 weak scatterers, whose limit is under 5 µΩ·cm, gave 0.8 to 2.3 times, and 34 that were run with spin 0.2 to 1.9. In semimetals and other hosts with few carriers, 46 gave 0.1 to 3.3 times. That leaves out the cases that we call unresolved and ten whose guests lay in another place, and no larger amount was compared. The functionals share these errors, so their spread is no bound on them.", "lab check": "This method narrowly passed its lab check on crystals. r²SCAN (or PBEsol, for three with moments) was off by a factor of 1.32 on average, where our limit for passing is 1.35, against the measured residual resistivities of 21 crystals with 2 to 26% of vacancies or solutes. It gave 0.6 to 1.3 times the measured value, but 3.5 times for one nitride whose perfect crystal is unstable. It put in the right order all ten pairs that differ only in amount, and whose measured values differ by over 20%. None had interstitials or exchanged atoms, and none was of NiAl, TiN, Ru, Mo, Rh or Ir.", "doubts": ["Some of these results are doubtful; see the notes after them."], "results": {"r²SCAN": {"the residual resistivity, in µΩ·cm": 155, "the same from each cell alone, µΩ·cm": [167, 140, 158], "the same from η of 0.2 to 0.6 eV, µΩ·cm": 157, "the same for the perfect crystal, which should give zero, µΩ·cm": 1.1, "states at the Fermi level, per eV and atom": 0.49, "the perfect crystal's states there": 0.36}, "PBEsol": {"the residual resistivity, in µΩ·cm": 153, "the same from each cell alone, µΩ·cm": [164, 139, 155], "the same from η of 0.2 to 0.6 eV, µΩ·cm": 154, "the same for the perfect crystal, which should give zero, µΩ·cm": 1.4, "states at the Fermi level, per eV and atom": 0.55, "the perfect crystal's states there": 0.39}, "LDA": {"the residual resistivity, in µΩ·cm": 154, "the same from each cell alone, µΩ·cm": [166, 139, 156], "the same from η of 0.2 to 0.6 eV, µΩ·cm": 155, "the same for the perfect crystal, which should give zero, µΩ·cm": 1.4, "states at the Fermi level, per eV and atom": 0.55, "the perfect crystal's states there": 0.4}}, "the methods' range, as % of their mean": 1, "the resistivity over the number of defects for each 100 of all the sites, µΩ·cm": {"r²SCAN": 13, "PBEsol": 13, "LDA": 13}, "each element's rough share of the states at the Fermi level within the atoms' spheres, in r²SCAN, %": {"Ti": 86, "Si": 14}, "the relaxed cells, in PBEsol": {"density, g/cm³": 4.0, "the perfect crystal's density, g/cm³": 4.18, "swelling over the perfect crystal with as many sites, % by volume (unsure by 0.5 points or more)": -5.5, "the largest principal strain of any cell against the perfect crystal, at equal volumes, % (unsure by up to 2 points)": 6.9, "rms move of the atoms from their sites, Å": 0.64, "shortest and typical distance from an atom of the first element to the nearest of the second, Å": {"Ti–Ti": [2.46, 2.95], "Ti–Si": [2.39, 2.51], "Si–Si": [2.28, 2.47]}}, "the first cell": {"vectors, Å": [[-4.959, -11.389, 4.005], [4.922, 4.11, 12.875], [-11.945, 7.547, 4.37]], "atoms, Å": [["Si", -15.5, -3.21, 10.48], ["Si", -3.57, -8.12, 6.04], ["Si", -14.33, -2.42, 12.62], ["Si", -2.35, -4.84, 8.32], ["Si", -3.73, -2.69, 6.28], ["Si", -3.76, 0.04, 6.58], ["Si", -2.56, -2.25, 8.36], ["Si", -2.33, 2.47, 8.46], ["Si", -1.16, 3.13, 6.42], ["Si", -0.19, 0.85, 6.83], ["Si", -4.73, -5.06, 12.58], ["Si", -3.62, -4.34, 10.46], ["Si", -2.45, -6.46, 12.41], ["Si", -3.72, -1.57, 13.08], ["Si", -1.43, -2.87, 10.45], ["Si", -0.35, -2.35, 12.55], ["Si", 0.32, 2.27, 12.73], ["Si", 1.66, 0.55, 11.24], ["Si", 1.53, 2.84, 10.57], ["Si", 3.14, 0.71, 13.04], ["Si", -2.44, -4.95, 16.88], ["Si", -1.13, -6.96, 14.62], ["Si", -1.24, -4.33, 14.74], ["Si", -4.88, -10.37, 3.96], ["Si", -5.02, -5.02, 4.03], ["Si", 1.08, -2.61, 14.76], ["Si", -2.69, -6.44, 3.95], ["Si", -2.34, -1.02, 3.99], ["Si", -12.8, 4.51, 6.81], ["Si", -0.89, -0.73, 1.99], ["Si", -11.36, 4.98, 9.2], ["Si", -4.78, -8.8, 8.11], ["Si", -6.13, 1.16, 6.08], ["Si", -6.33, 2.93, 7.67], ["Si", -8.32, -5.67, 10.51], ["Si", -1.97, 4.92, 8.66], ["Si", -6.94, -1.04, 12.61], ["Si", -6.01, -2.9, 10.52], ["Si", -6.06, 0.03, 10.52], ["Si", -4.81, 3.25, 12.74], ["Si", -3.53, 2.79, 10.65], ["Si", -1.91, 0.34, 12.82], ["Si", -2.16, 6.36, 12.81], ["Si", -0.86, 4.2, 10.72], ["Si", -5.91, -4.45, 14.66], ["Si", 0.17, 5.0, 12.82], ["Si", -4.79, -0.97, 16.96], ["Si", -3.61, -3.12, 14.85], ["Si", -3.9, 0.07, 14.92], ["Si", -2.48, -2.32, 16.94], ["Si", -0.79, 0.79, 15.1], ["Si", -0.77, 3.21, 14.87], ["Si", -4.87, -2.22, 4.21], ["Si", -3.74, 2.77, 2.38], ["Si", -3.38, 0.36, 1.88], ["Si", -2.16, 1.15, 4.99], ["Si", -7.17, -4.97, 8.34], ["Si", -6.03, -6.89, 6.14], ["Si", -6.09, -4.27, 6.2], ["Si", -4.74, -6.29, 8.25], ["Si", -5.07, -1.08, 8.47], ["Si", -8.02, 4.52, 6.71], ["Si", -13.04, -4.44, 10.51], ["Si", -6.9, 5.05, 8.82], ["Si", -11.86, -0.98, 12.6], ["Si", -10.62, -3.14, 10.55], ["Si", -10.75, -0.54, 10.43], ["Si", -9.44, -2.47, 12.58], ["Si", -10.08, 2.63, 12.73], ["Si", -8.47, 1.45, 10.58], ["Si", -7.1, 1.83, 12.63], ["Si", -7.78, 7.14, 13.28], ["Si", -5.69, 5.65, 10.85], ["Si", -6.82, 7.77, 11.22], ["Si", -3.96, 5.18, 14.01], ["Si", -9.41, -1.16, 16.92], ["Si", -8.34, -3.18, 14.74], ["Si", -8.12, -0.35, 14.77], ["Si", -7.15, -2.48, 16.93], ["Si", -7.28, 3.01, 17.0], ["Si", -6.02, 3.54, 14.96], ["Si", -4.75, 1.8, 16.93], ["Si", -9.17, 4.72, 4.58], ["Si", -3.99, 6.97, 16.06], ["Si", -7.17, -0.62, 4.1], ["Si", -11.9, -5.28, 8.36], ["Si", -10.84, -7.17, 6.31], ["Si", -10.86, -4.52, 6.23], ["Si", -9.52, -6.68, 8.42], ["Si", -9.61, -1.17, 8.32], ["Si", -8.49, -2.96, 6.23], ["Si", -8.54, -0.33, 6.18], ["Si", -7.3, -2.42, 8.41], ["Si", -1.26, -3.87, 6.32], ["Si", -10.66, 0.95, 14.75], ["Si", -0.98, -0.44, 8.77], ["Si", -9.65, 5.39, 12.89], ["Si", 2.99, 2.5, 8.38], ["Si", -9.91, 7.66, 10.51], ["Si", -12.91, -0.55, 14.68], ["Si", -0.04, -4.86, 12.58], ["Si", -10.87, 3.45, 14.87], ["Si", -9.5, 1.5, 16.95], ["Si", -8.61, 4.96, 14.91], ["Si", -7.68, 5.51, 16.98], ["Si", -6.76, 9.98, 17.17], ["Si", -10.63, -0.67, 19.07], ["Si", -14.42, -1.36, 8.35], ["Si", -8.32, 1.0, 19.12], ["Si", -12.0, -2.65, 8.37], ["Si", -12.66, 2.21, 9.0], ["Si", -11.1, 0.88, 6.11], ["Si", -11.01, 3.06, 7.36], ["Si", -9.88, 1.25, 8.46], ["Si", -9.27, 6.29, 8.63], ["Ti", -1.16, -5.53, 10.4], ["Ti", -2.36, -7.42, 8.18], ["Ti", -1.03, 1.4, 10.65], ["Ti", -4.58, 1.33, 8.78], ["Ti", -3.52, -5.78, 14.69], ["Ti", 0.17, 3.45, 8.57], ["Ti", -1.44, -1.61, 14.77], ["Ti", -2.46, -3.73, 12.6], ["Ti", -3.36, -2.23, 2.05], ["Ti", 0.69, -0.33, 13.39], ["Ti", -6.07, -9.58, 6.14], ["Ti", 2.7, 3.64, 12.73], ["Ti", -3.64, -5.47, 6.14], ["Ti", -4.99, -7.68, 3.97], ["Ti", -1.37, -1.32, 6.27], ["Ti", -2.6, -3.63, 4.26], ["Ti", -3.49, -8.7, 10.26], ["Ti", 0.19, -0.02, 4.25], ["Ti", -3.22, 5.45, 10.84], ["Ti", -4.43, 4.42, 8.7], ["Ti", -5.91, -1.78, 14.79], ["Ti", -7.24, -3.91, 12.54], ["Ti", -3.44, 2.61, 14.9], ["Ti", -4.44, 0.8, 12.36], ["Ti", -1.35, 5.64, 15.05], ["Ti", -2.12, 3.44, 12.71], ["Ti", -8.47, -5.76, 6.25], ["Ti", -4.79, -3.74, 16.95], ["Ti", -6.12, -1.5, 6.25], ["Ti", -7.32, -3.6, 4.1], ["Ti", -3.92, 2.84, 6.31], ["Ti", -4.63, 0.53, 4.06], ["Ti", -5.83, -5.71, 10.41], ["Ti", -7.16, -7.67, 8.25], ["Ti", -3.69, -1.54, 10.54], ["Ti", -4.84, -3.62, 8.34], ["Ti", -10.51, -1.64, 14.67], ["Ti", -11.9, -3.7, 12.7], ["Ti", -8.4, 2.32, 14.78], ["Ti", -9.44, 0.2, 12.62], ["Ti", -6.19, 6.26, 15.01], ["Ti", -7.03, 4.6, 12.92], ["Ti", -8.27, -1.91, 19.15], ["Ti", -4.71, 7.45, 12.8], ["Ti", -10.86, -1.76, 6.22], ["Ti", -7.1, 0.32, 16.97], ["Ti", -8.83, 2.3, 6.2], ["Ti", -4.71, 4.61, 16.87], ["Ti", -5.79, 5.55, 6.52], ["Ti", -6.72, 3.3, 4.63], ["Ti", -8.34, -1.42, 10.5], ["Ti", -9.57, -3.91, 8.38], ["Ti", -6.28, 2.98, 10.47], ["Ti", -7.37, 0.52, 8.35], ["Ti", 0.77, -1.52, 10.44], ["Ti", -0.06, -3.17, 8.36], ["Ti", -7.96, 9.15, 15.02], ["Ti", 1.62, 0.51, 8.73], ["Ti", -10.75, 2.14, 19.1], ["Ti", -11.78, 0.0, 16.9], ["Ti", -13.48, 2.17, 6.34], ["Ti", -9.77, 4.19, 16.99], ["Ti", -10.47, 5.48, 6.6], ["Ti", -11.26, 3.25, 4.84], ["Ti", -13.13, -1.8, 10.51], ["Ti", -14.35, -4.04, 8.34], ["Ti", -12.07, 1.45, 11.49], ["Ti", -12.11, -0.06, 8.27], ["Ti", -8.3, 5.75, 10.86], ["Ti", -9.02, 3.57, 8.92]]}, "notes_on_the_results": {"doubts": ["In the relaxation up to 24% of a cell's atoms on sites moved by over 0.6 Å, so the lattice has partly rebuilt itself, and the name says only how it began.", "A cell changed its shape by 7%, which a film's surroundings might not allow.", "A relaxation stopped early, with forces of up to 0.39 eV/Å and pressures of up to 0.3 GPa."]}, "run_times": ["relaxations with the learned potential PET-MAD, and not DFT, 4 runs (185 to 210 atoms): 32 to 856 s each on 4 vCPUs (AMD EPYC, Intel Xeon).", "PBEsol relaxation, in VASP, 13 runs (185 to 210 atoms): 601 to 6,698 s each on 32 vCPUs (AMD EPYC, Intel Xeon).", "r²SCAN single point with optical matrix elements, in VASP, 6 runs (185 to 210 atoms): 2,606 to 3,012 s each on 32 vCPUs (AMD EPYC).", "PBEsol single point with optical matrix elements, in VASP, 6 runs (185 to 210 atoms): 1,251 to 2,320 s each on 32 vCPUs (AMD EPYC).", "LDA single point with optical matrix elements, in VASP, 6 runs (185 to 210 atoms): 875 to 1,930 s each on 32 vCPUs (AMD EPYC, Intel Xeon)."]}